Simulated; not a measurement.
{"formula": "Li4NH", "space_group": "I4_1/a", "property": "Seebeck coefficient against doping and temperature", "of": {"carriers": "holes"}, "method": {"name": "Boltzmann equation at a constant relaxation time, on HSE06's bands with spin–orbit coupling, as our own script fitted them to its levels and r²SCAN's", "program": "The DFT code and BoltzTraP2 26.3.1", "known_error": "In our only tests with gaps over 1 eV in r²SCAN, on three oxides and TiCoSb, whose gaps reach 2.2 eV, it fell short of all 14 measured coefficients, typically by a third."}, "notes": ["BoltzTraP2 interpolated the bands from 240 k-points that symmetry leaves distinct, and misses further points near the edges by about 1 meV.", "Each mass is that of one parabolic band with as many holes and the same conductivity or Seebeck coefficient.", "The values without an axis are for grains of all orientations side by side.", "While one sign of carrier conducts, the coefficient depends on how the relaxation time changes with energy, and not on its length. The second set of values has scattering in proportion to the density of states, which in doped crystals missed measurements by more, nearly always falling short, and sometimes had the wrong sign.", "Doping only moves the Fermi level in the static crystal's bands, which is crude at 10²¹ per cm³. Phonon drag and polarons are left out, and whether the crystal can be so doped or so heated isn't calculated.", "The remaining notes are on the crystal's structure and ground state.", "The gap in r²SCAN is typically 20 to 30% too narrow, by our tests."], "caution": "Some of these results are doubtful; see the notes after them.", "values": {"net_doping_per_cm3": [1e+18, 1e+19, 1e+20, 1e+21], "seebeck_coefficient_microvolt_per_K": {"300 K": [750, 552, 354, 159], "600 K": [816, 618, 419, 223], "900 K": [852, 654, 455, 258]}, "seebeck_coefficient_with_scattering_by_density_of_states_microvolt_per_K": {"300 K": [726, 527, 329, 132], "600 K": [782, 583, 385, 187], "900 K": [820, 622, 424, 226]}, "seebeck_coefficient_by_axis_microvolt_per_K": {"a": {"300 K": [761, 563, 365, 173], "600 K": [835, 637, 439, 243], "900 K": [869, 670, 472, 274]}, "c": {"300 K": [739, 540, 342, 143], "600 K": [790, 591, 393, 194], "900 K": [823, 624, 426, 228]}}, "conductivity_over_relaxation_time_1e18_per_ohm_m_s": {"300 K": [0.01, 0.1, 1.0, 9.7], "600 K": [0.0082, 0.082, 0.81, 7.7], "900 K": [0.0065, 0.065, 0.64, 6.2]}, "conductivity_over_relaxation_time_by_axis_1e18_per_ohm_m_s": {"a": {"300 K": [0.0078, 0.078, 0.78, 7.7], "600 K": [0.0071, 0.071, 0.71, 7.0], "900 K": [0.0061, 0.061, 0.61, 6.0]}, "c": {"300 K": [0.015, 0.15, 1.5, 14], "600 K": [0.01, 0.1, 1.0, 9.3], "900 K": [0.0071, 0.071, 0.71, 6.6]}}, "fermi_level_below_the_valence_band_top_eV": {"300 K": [-0.17, -0.11, -0.05, 0.02], "600 K": [-0.39, -0.27, -0.15, -0.02], "900 K": [-0.63, -0.45, -0.27, -0.09]}, "conductivity_mass_in_electron_masses": {"300 K": [2.8, 2.8, 2.8, 2.9], "600 K": [3.4, 3.4, 3.5, 3.6], "900 K": [4.4, 4.4, 4.4, 4.6]}, "seebeck_mass_in_electron_masses": {"300 K": [7.3, 7.3, 7.2, 6.6], "600 K": [6.1, 6.1, 6.1, 5.8], "900 K": [5.3, 5.4, 5.3, 5.2]}, "highest_power_factor_over_relaxation_time_1e10_W_per_m_K2_s": {"300 K": 25, "600 K": 38, "900 K": 41}, "doping_at_that_power_factor_per_cm3": {"300 K": 9e+20, "600 K": 1e+21, "900 K": 1e+21}, "seebeck_coefficient_at_that_power_factor_microvolt_per_K": {"300 K": 171, "600 K": 223, "900 K": 258}, "gap_of_these_bands_eV": 3.01}, "structure": {"origin_choice": 2, "cell": {"a": 4.831, "c": 9.832}, "sites": [["Li", "16f", 0.1922, 0.0441, 0.2824], ["N", "4a", 0, 0.25, 0.125], ["H", "4b", 0, 0.25, 0.625]], "relaxed_in": "r²SCAN", "starting_structure": "a measured one from the Crystallography Open Database"}, "ground_state": {"method": "r²SCAN", "program": "dft", "energy_above_hull_meV_per_atom": 0, "magnetic_order": "none"}, "notes_on_the_results": {"notes": ["The bands are r²SCAN's, corrected by a fit to HSE06's own levels at 62 k-points. Near the edges the fit misses a point that is left out of it by about 2 meV, on average.", "The bands have a gap of 3.01 eV, against a gap of 2.47 eV in r²SCAN with spin–orbit coupling.", "Within 0.3 eV of their top, the valence bands have maxima at a point near k = (0.35, 0.43, 0.42) (2 valleys). Here k is in the reciprocal axes of the conventional cell. Valleys with a barrier of under 15 meV between them count as one.", "The highest power factor is sought among the dopings of 10¹⁷ to 10²¹ per cm³ that give the coefficient the carriers' own sign, and leave the Fermi level within 0.5 eV of the gap. At 600 and 900 K it is still rising at one of those limits."]}, "run_times": {"this_property": ["r²SCAN+SOC single point with band energies, 5 runs (12 atoms, 75 k-points): from 4 s (bands at 14 k-points) to 11 s (bands at 159 k-points) on 16 vCPUs, summing to 33 s.", "r²SCAN+SOC single point with band energies (12 atoms, 75 k-points, bands at 3 k-points): 8 s on 4 vCPUs (Intel Xeon).", "Gaussian-process model of a hybrid's correction to the bands, 3 runs: 1 to 2 s each on 4 vCPUs (AMD EPYC), summing to 4 s.", "HSE06+SOC single point with band energies, 2 runs (12 atoms, 4×4×4 k-mesh, light settings): 26 s (bands at 20 k-points) and 33 s (bands at 28 k-points) on 16 vCPUs (AMD EPYC).", "BoltzTraP2, band interpolation and Boltzmann transport (12 atoms, 8 bands, 240 irreducible k-points): 6 s on 4 vCPUs (AMD EPYC).", "BoltzTraP2, band interpolation and search for valleys (12 atoms, 8 bands, 240 irreducible k-points): 3 s on 4 vCPUs (AMD EPYC).", "Together these used 26 vCPU-minutes."]}}